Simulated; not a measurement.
{"formula": "Sr4Hf3TiO12", "space_group": "P-1", "property": "relaxed structure and formation energy", "method": {"name": "r²SCAN", "program": "dft", "known_error": "On oxides and halides in our tests, it missed measured formation enthalpies by 0.07 eV per atom and volumes by 1% on average. Its competing phases and elements may have used any of our builds. Put on one zero, their energies agreed within 0.13 meV per atom in nine of ten, but about one magnetic run in fifty ended in another state."}, "notes": ["The values with spin–orbit coupling rest on a further run, with no atom moved. All the others leave it out.", "The hull is built from a list of measured and predicted phases of these elements, in the same method. Most of those were relaxed by a learned potential and then loosely by DFT, which in a few left the potential's cell as it was.", "In our tests the cohesive energies of 22 transition metals missed by 0.4 eV per atom on average, and a compound carries its elements' errors in proportion.", "A label such as Sr1 counts that element's sites, in the structure's order.", "The formation energy is relative to fcc Sr (ferromagnetic in r²SCAN, unlike the real metal; the moments lower that metal by about 8 meV per Sr atom), hcp Hf, ω-Ti (lower in r²SCAN than its usual form) and O₂ molecules.", "Our list of phases has no other structure of this formula, so none was compared.", "The relaxed crystal is itself among the listed phases, one from the Materials Project.", "In a wide-gap oxide of Ti, V, Nb, Ta, Mo or W, the gap in r²SCAN is typically 0 to 15% below the measured edge of absorption, by our tests."], "caution": "Some of these results are doubtful; see the notes after them.", "values": {"formation_energy_eV_per_atom": -3.59, "energy_above_hull_meV_per_atom": 12, "cohesive_energy_eV_per_atom": 6.84, "band_gap_eV": 3.19, "density_g_per_cm3": 7.07, "volume_Å3_per_atom": 13.23, "magnetic_order": "none", "formation_energy_with_spin_orbit_eV_per_atom": -3.589, "band_gap_with_spin_orbit_eV": 3.18, "dimensions_of_bonding": 3, "is_polar": false, "nearest_neighbours_Å": {"Ti–O": 1.98, "Hf–O": 2.05, "Sr–O": 2.52}, "neighbours": {"Sr1 and Sr2": "11 O at 2.52 to 3.19 Å [1 more O at 3.38 to 3.40 Å]", "Hf1, Hf2 and Hf3": "6 O at 2.05 to 2.11 Å [HfO₆ octahedron]", "Ti": "6 O (4 at 1.98 and 2 at 1.99 Å) [TiO₆ octahedron]", "O1": "2 Hf at 2.05 and 2.06 Å (161° apart) and 4 Sr at 2.54 to 3.19 Å", "O2": "2 Hf at 2.06 and 2.07 Å (156° apart) and 3 Sr (1 at 2.53, 1 at 2.81 and 1 at 2.96 Å)", "O3, O4 and O6": "1 Ti at 1.98 to 1.99 Å, 1 Hf at 2.09 to 2.11 Å (Ti–O–Hf 163 to 166°) and 4 Sr at 2.56 to 3.16 Å", "O5": "2 Hf at 2.06 and 2.07 Å (155° apart) and 3 Sr (1 at 2.52, 1 at 2.83 and 1 at 2.94 Å)"}, "shortest_distances_of_other_pairs_Å": {"Sr–Ti": 3.39, "Sr–Hf": 3.39, "Sr–Sr": 3.93}, "lowest_mixture_of_other_formulas": [{"formula": "SrHfO3", "space_group": "Pnma", "share_of_atoms": 0.75, "formation_energy_eV_per_atom": -3.652, "structure_is_from": "the Materials Project"}, {"formula": "SrTiO3", "space_group": "I4/mcm", "share_of_atoms": 0.25, "formation_energy_eV_per_atom": -3.454, "structure_is_from": "the Materials Project"}], "energy_above_that_mixture_meV_per_atom": 12}, "structure": {"cell": {"a": 5.714, "b": 5.716, "c": 8.1, "alpha": 90.03, "beta": 90.09, "gamma": 89.94}, "sites": [["Sr", "2i", 0.0183, 0.5019, 0.7429], ["Sr", "2i", 0.4837, 1.0018, 0.2575], ["Hf", "1a", 0, 0, 0], ["Hf", "1b", 0, 0, 0.5], ["Hf", "1e", 0.5, 0.5, 0], ["Ti", "1h", 0.5, 0.5, 0.5], ["O", "2i", 0.0123, 0.9411, 0.251], ["O", "2i", 0.2053, 0.2952, 0.0282], ["O", "2i", 0.2434, 0.2693, 0.4732], ["O", "2i", 0.2693, 0.7561, 0.529], ["O", "2i", 0.2952, 0.7946, 0.9691], ["O", "2i", 0.5064, 0.5541, 0.2579]], "relaxed_in": "r²SCAN", "before_relaxation": {"source": "a calculated one from the Materials Project", "space_group": "P-1", "cell": {"a": 5.732, "b": 5.738, "c": 8.233, "alpha": 89.96, "beta": 89.98, "gamma": 89.98}, "sites": [["Sr", "2i", 0.0079, 0.4968, 0.7431], ["Sr", "2i", 0.4935, 0.9959, 0.257], ["Hf", "1a", 0, 0, 0], ["Hf", "1b", 0, 0, 0.5], ["Hf", "1e", 0.5, 0.5, 0], ["Ti", "1h", 0.5, 0.5, 0.5], ["O", "2i", 0.0042, 0.9729, 0.2507], ["O", "2i", 0.1934, 0.3068, 0.0103], ["O", "2i", 0.2323, 0.2798, 0.4902], ["O", "2i", 0.2798, 0.7675, 0.5136], ["O", "2i", 0.307, 0.8065, 0.9877], ["O", "2i", 0.4985, 0.5242, 0.2565]]}}, "notes_on_the_results": {"notes": ["DFT reaches this structure both by itself and after a learned potential has taken the relaxation's first steps. No distortion of lower symmetry was looked for, except any that an order of spins or orbitals brings, so the crystal may be unstable against one.", "Through its 11 O, each Sr shares faces with 5 Sr, 4 Hf and 2 Ti, edges with 1 Sr and 2 Hf, and corners with 10 Sr. Through its 6 O, Hf1 shares faces with 4 Sr, edges with 4 Sr, and corners with 6 Hf (Hf–O–Hf 155 to 161°). Through its 6 O, Hf2 shares faces with 8 Sr, and corners with 2 Hf (Hf–O–Hf 161°) and 4 Ti. Through its 6 O, Hf3 shares faces with 4 Sr, edges with 4 Sr, and corners with 4 Hf (Hf–O–Hf 155 to 156°) and 2 Ti. Through its 6 O, Ti shares faces with 8 Sr, and corners with 6 Hf.", "No moments survive from a start with parallel spins.", "Whether the band gap is direct is left open, since the calculated cell is nearly 2 copies of a smaller one, whose bands it folds together."]}, "run_times": {"relaxation_and_ground_state": ["The learned potential PET-MAD, first guess at the structure, which DFT may not use (20 atoms): 20 s on 4 vCPUs (AMD EPYC).", "r²SCAN single point, 3 runs (20 atoms): from 15 s (36 k-points, spin-polarised) to 23 s (150 k-points) on 4 vCPUs, summing to 56 s.", "r²SCAN single point (20 atoms, 36 k-points, spin-polarised): 17 s on 16 vCPUs (Intel Xeon).", "r²SCAN relaxation, 2 runs (20 atoms): 15 s (24 k-points, 6 steps) and 25 s (36 k-points, 5 steps) on 4 vCPUs (Intel Xeon 6975P-C).", "r²SCAN single point with band energies (20 atoms, 36 k-points, bands at 131 k-points): 13 s on 16 vCPUs (AMD EPYC).", "r²SCAN single point with band energies (20 atoms, 36 k-points, bands at 22 k-points): 21 s on 4 vCPUs (Intel Xeon Platinum 8488C).", "r²SCAN+SOC single point with band energies (20 atoms, 24 k-points, bands at 13 k-points): 15 s on 16 vCPUs (AMD EPYC).", "Together these used 21 vCPU-minutes."]}}